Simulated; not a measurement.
{"formula": "Cs4NaCe3Te8", "space_group": "R-3m", "property": "altermagnetism and spin splitting", "method": {"name": "r²SCAN+rVV10", "program": "dft", "known_error": "Its classing of a given order agreed with a second analysis for all 137 antiferromagnets in our tests, so it is as sure as the calculated order and structure."}, "notes": ["The values leave out spin–orbit coupling.", "The remaining notes are on the crystal's structure and ground state.", "r²SCAN leaves the 4f electron of trivalent Ce at the Fermi level, which can make an insulator a metal. A partly filled 4f shell has several states in r²SCAN, and a calculation can end in one that is up to 0.1 eV per atom above the lowest.", "r²SCAN+rVV10 can give a metal moments that are too large, or that the real one lacks, and can choose the wrong order."], "caution": "The crystal's structure or ground state is in some doubt; see the notes after the results.", "structure": {"cell": {"a": 9.272, "c": 26.348}, "sites": [["Cs", "3a", 0, 0, 0], ["Cs", "9e", 0.5, 0, 0], ["Na", "3b", 0, 0, 0.5], ["Ce", "9d", 0.5, 0, 0.5], ["Te", "6c", 0, 0, 0.2314], ["Te", "18h", 0.1601, 0.8399, 0.1031]], "relaxed_in": "r²SCAN+rVV10", "starting_structure": "a calculated one from the Alexandria database"}, "values": {"is_altermagnet": false, "largest_spin_moment_within_a_sphere_μB": 0.66}, "ground_state": {"method": "r²SCAN+rVV10", "program": "dft", "energy_above_hull_meV_per_atom": 60, "magnetic_order": "antiferromagnetic", "kind_of_order_is_decided_in_this_method": false}, "notes_on_the_results": {"notes": ["In the calculated order, spins are opposed in all of the Ce–Ce pairs at 4.64 Å. The real crystal's pattern can be another.", "It isn't an altermagnet, since a translation takes one spin's atoms to the other's, which makes the two spins' bands the same at every k-point. None of the orders that were searched is one.", "The remaining notes are on the crystal's structure and ground state.", "The magnetic order is undecided, since the lowest states are too close to rank with confidence.", "In its magnetic order, a distortion shifts atoms by up to 0.03 Å, which is averaged out in the structure that is given.", "The ground state's Fermi level lies less than 0.1 eV below a gap of about 0.4 eV, with 2 holes between them for every 32 atoms."]}}